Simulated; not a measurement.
{"formula": "Ti2AlC", "space_group": "P6_3/mmc", "property": "sound speeds, the Debye temperature, and rough estimates of the thermal conductivity", "method": {"name": "Christoffel's equation for sound, starting from the crystal as relaxed in PBEsol", "program": "dft", "run_in": "PBEsol", "by_quantity": ["Debye temperature, longitudinal speed of sound, transverse speed of sound: PBEsol, from the elastic constants"], "in_general": "The elastic constants, from strained cells in the ground state's own method, give the speeds and the Debye temperature. Cahill's model gives the conductivity of a glass, and Slack's formula a rough one for the crystal, with no scattering calculated and the anharmonicity guessed from Poisson's ratio. In our test on 51 measured crystals, with r²SCAN's elastic constants, Slack's was typically off by a factor of 2.6, either way. The ground state's own program gives the stresses. Our own scripts fit the elastic constants to them, and apply the published formulas."}, "values": {"longitudinal_sound_speed_of_a_polycrystal_in_km/s": 8.63, "shear_sound_speed_of_a_polycrystal_in_km/s": 5.41, "Debye_mean_of_the_sound_speeds_in_km/s": 5.95, "highest_sound_speed_in_any_direction_in_km/s": 8.83, "lowest_sound_speed_in_any_direction_in_km/s": 5.3, "acoustic_impedance_of_a_polycrystal_in_MRayl": 35.4, "Debye_temperature_from_the_elastic_constants_in_K": 742, "least_lattice_thermal_conductivity_at_300_K_by_Cahill's_model_in_W/(m_K)": 1.4, "lattice_thermal_conductivity_at_300_K_by_Slack's_formula_in_W/(m_K)": null}, "structure": {"cell": {"a": 3.038, "c": 13.636}, "sites": [["Ti", "4f", "1/3", "2/3", 0.5833], ["Al", "2c", "1/3", "2/3", 0.25], ["C", "2a", 0, 0, 0]], "relaxed_in": "PBEsol", "starting_structure": "a calculated one from the Materials Project"}, "notes_on_the_results": {"notes": ["Sound, from the elastic constants by the DFT code's PBEsol: in a polycrystal 8.63 km/s lengthwise and 5.41 in shear, from a bulk modulus of 146 GPa, a shear modulus of 120 GPa and a density of 4.11 g/cm³. Its acoustic impedance is 35.4 MRayl.", "The three waves' speeds in km/s are 8.83, 5.56 and 5.30 along a; 8.31, 5.30 and 5.30 along c. Over all directions they range from 5.30 to 8.83.", "Debye temperature: 742 K, from a mean speed of 5.95 km/s, which is over the single crystal's directions and weights the slowest waves most.", "Cahill's model gives 1.40 W/(m K) at 300 K for the conductivity that its lattice would have as a glass, which is roughly the least that it could have.", "In PBEsol it is a metal, whose electrons carry and scatter heat, so Slack's estimate is left out."]}, "run_times": {"this_calculation": ["PBEsol relaxation in a fixed cell for the elastic constants, 4 runs (8 atoms, 2,420 k-points): from 6 s (3 steps) to 28 s (4 steps) on 16 vCPUs (AMD EPYC), summing to 63 s."]}}